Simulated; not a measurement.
{"formula": "Zr6NiPb2", "space_group": "P-62m", "property": "electric field gradients and quadrupole couplings", "method": {"name": "r²SCAN", "program": "our DFT code", "known_error": "In our tests on 74 crystals, 83 quadrupole couplings of various elements lay typically 10% from the measured ones, and within 25% four times in five, though small ones can be far off."}, "notes": ["The gradients are for atoms at rest. Vzz is the tensor's principal value of largest size. A coupling is the size of eQVzz/h, for the isotope's tabulated quadrupole moment Q (Stone, IAEA, INDC(NDS)-0833, 2021). A site's number counts its element's sites in the structure's order.", "Spin–orbit coupling is left out, which can move the gradients at and beside Pb. In our tests it moved some heavy elements' by next to nothing, and Bi's in Bi₂Se₃ by over half.", "The gradient at Ni is less sure than the known error says. In our repeats of gradients over 0.3 × 10²¹ V/m² that passed our other checks, our DFT code's and VASP's sizes differed by over a quarter at 17 of 48 sites of Ni and 12 of 44 of Ir, against 4% of all others.", "We haven't compared a gradient at Pb with measurement, so the known error doesn't cover it."], "caution": "Some of these results are doubtful; see the notes after them.", "values": {"sites": {"Zr1": {"Vzz_1e21_V_per_m2": 5.98, "asymmetry": 0.28, "isotope": "91Zr", "quadrupole_coupling_size_MHz": 25.5, "highest_NQR_line_MHz": 7.52}, "Zr2": {"Vzz_1e21_V_per_m2": -3.48, "asymmetry": 0.15, "isotope": "91Zr", "quadrupole_coupling_size_MHz": 14.8, "highest_NQR_line_MHz": 4.42}, "Ni": {"Vzz_1e21_V_per_m2": 8.05, "asymmetry": 0.0, "Vzz_axis": "along c", "isotope": "61Ni", "quadrupole_coupling_size_MHz": 31.5, "highest_NQR_line_MHz": 15.8}, "Pb": {"Vzz_1e21_V_per_m2": 28.6, "asymmetry": 0.0}}}, "structure": {"cell": {"a": 7.972, "c": 3.607}, "sites": [["Zr", "3f", 0.393, 0, 0], ["Zr", "3g", 0.7613, 0, 0.5], ["Ni", "1a", 0, 0, 0], ["Pb", "2d", "1/3", "2/3", 0.5]], "relaxed_in": "r²SCAN", "starting_structure": "a calculated one from the Alexandria database"}, "ground_state": {"method": "r²SCAN", "program": "our DFT code", "energy_above_hull_meV_per_atom": 0, "magnetic_order": "none"}, "notes_on_the_results": {"notes": ["By Löwdin's projections, Ni's d orbitals hold 8.73 electrons, and dxy + dx²−y² − (dxz + dyz)/2 − dz² is +0.09, with z along the axis of Vzz. These counts move charge from anions to cations, so they compare only between sites with like neighbours, and to about 0.03 electron. A positive imbalance makes Vzz more positive, but uneven p orbitals, which aren't counted, often outweigh it.", "At Zr1, Zr2 and Pb, a coarser mesh of k-points may change the gradient by up to a quarter, or by 0.04 × 10²¹ V/m² where it is small."]}, "run_times": {"this_property": ["Our DFT code, r²SCAN single point with electric field gradients (9 atoms, 2,783 k-points): 34 s on 16 vCPUs (Intel Xeon).", "Our DFT code, r²SCAN single point with electric field gradients (9 atoms, 1,152 k-points): 46 s on 4 vCPUs (Intel Xeon).", "Our DFT code, r²SCAN single point (9 atoms, 686 k-points): 51 s on 4 vCPUs (Intel Xeon).", "Together these used 16 vCPU-minutes."]}}